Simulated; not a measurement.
{"formula": "BaFeRuP2", "space_group": "I-4m2", "property": "orbital make-up of the electronic states", "method": {"name": "r²SCAN, with Löwdin's projections of the states", "program": "our DFT code", "known_error": "In our tests on 61 crystals, our DFT code and VASP agreed within 0.05 eV on a centre and 1 point on a share nine times in ten, but another choice of orbitals often changes a share by 10 to 60% of itself, and typically moves a centre by 0.1 eV, or by 0.3 for an early metal's d and 0.7 for a metal's p."}, "notes": ["Our DFT code projects the states on free atoms' orbitals, made orthogonal by Löwdin's method, and our own script averages over energy, so counts and shares are approximate.", "A shell's centre is the mean energy of the middle 80% of its filled states, over all its element's atoms, and its marks are the means around their 10% and 90% points. Its count includes its share of the bonds, so a formally empty shell has one too.", "Energies are from the Fermi level, and states are counted down to −12 eV, or −17 for Ba 5p and P 3p. A shell may have gaps between its marks, so its centre is a mean and needn't be a level. Weight in a distant band can pull a mark far out, and the centre too.", "Densities of states are of both spins, and are converged to about 5%, except beside narrow peaks and in dips. Those at the Fermi level are averaged over about 0.1 eV, so beside a steep edge they take in its tail.", "The rest of the states lies in shells that aren't named, such as most elements' outer s, or in no orbital, as between the atoms. Most metals' empty p shells aren't projected on, so their neighbours' counts and shares take in part of that weight.", "The empty d shell of Ba is projected on for the shares, and not for the counts.", "The d shell of Ba is wide enough to take in part of the neighbours' states, so its weight at the Fermi level can be too high.", "These states are calculated without spin–orbit coupling, which would split Ba 5p.", "The remaining notes are on the crystal's structure and ground state.", "r²SCAN puts the magnetic metals Cr, Fe and Co too low in energy beside many of their compounds, so one that has been made can seem unstable, most of all where that element is among its competing phases.", "r²SCAN can give a metal moments that are too large, or that the real one lacks, and can choose the wrong order."], "values": {"filled_shells": {"Ba 5p": {"electrons_per_atom": 6.0, "centre_eV": -14.05, "lower_mark_eV": -14.5, "upper_mark_eV": -13.1}, "Fe 3d": {"electrons_per_atom": 6.9, "centre_eV": -2.55, "lower_mark_eV": -4.9, "upper_mark_eV": -0.7}, "Ru 4d": {"electrons_per_atom": 7.5, "centre_eV": -3.15, "lower_mark_eV": -6.1, "upper_mark_eV": -0.8}, "P 3p": {"electrons_per_atom": 3.9, "centre_eV": -4.17, "lower_mark_eV": -5.8, "upper_mark_eV": -1.5}}, "states_at_the_fermi_level_per_eV_per_atom": 0.21, "mean_states_per_eV_per_atom_in_ranges_from_the_fermi_level": {"−1.5 to 0 eV": 0.68, "−0.3 to 0 eV": 0.34, "0 to 0.3 eV": 0.3, "0 to 1.5 eV": 0.6}, "shares_at_the_fermi_level_percent": {"Fe 3d": 40, "Ru 4d": 36, "P 3p": 12, "Ba 5d": 6, "the rest": 6}, "states_at_the_fermi_level_per_eV_per_atom_of_its_element": {"Ba 5d": 0.063, "Fe 3d": 0.44, "Ru 4d": 0.39, "P 3p": 0.062}}, "structure": {"cell": {"a": 3.921, "c": 12.603}, "sites": [["Ba", "2a", 0, 0, 0], ["Fe", "2c", 0, 0.5, 0.25], ["Ru", "2d", 0, 0.5, 0.75], ["P", "4e", 0, 0, 0.3453]], "relaxed_in": "r²SCAN", "starting_structure": "a calculated one from the Alexandria database"}, "ground_state": {"method": "r²SCAN", "program": "our DFT code", "energy_above_hull_meV_per_atom": 48, "magnetic_order": "antiferromagnetic"}, "notes_on_the_results": {"notes": ["Within 1.5 eV of the Fermi level the density of states, per eV and atom and averaged over about 0.1 eV, is highest (1.01) at −0.75 eV. It stays above half of that from −0.97 to −0.43 eV. Within 1.5 eV of the Fermi level it is lowest (0.18) at +0.05 eV."]}, "run_times": {"this_property": ["Our DFT code, r²SCAN single point with density of states, 2 runs (10 atoms, 7×7×7 k-mesh, 2,028-point k-mesh for the density of states, spin-polarised): 1.8 to 2.1 min each on 16 vCPUs (AMD EPYC).", "Of these, the runs added for the analysis of the shells (methods run: r²SCAN) used 29 vCPU-minutes.", "Of these, the runs added for the analysis of the Fermi level (methods run: r²SCAN) used 34 vCPU-minutes.", "A calculation may also rest on runs that weren't added for it."]}}